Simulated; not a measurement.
{"formula": "SiO2", "space_group": "P3_221", "property": "Seebeck coefficient against doping and temperature", "of": {"carriers": "electrons"}, "method": {"name": "Boltzmann equation at a constant relaxation time, on r²SCAN's bands with spin–orbit coupling", "program": "The DFT code and BoltzTraP2 26.3.1", "known_error": "In our only tests with gaps over 1 eV in r²SCAN, on three oxides and TiCoSb, whose gaps reach 2.2 eV, it fell short of all 14 measured coefficients, typically by a third."}, "notes": ["BoltzTraP2 interpolated the bands from 113 k-points that symmetry leaves distinct, and misses further points near the edges by about 2 meV.", "Each mass is that of one parabolic band with as many electrons and the same conductivity or Seebeck coefficient.", "The values without an axis are for grains of all orientations side by side.", "While one sign of carrier conducts, the coefficient depends on how the relaxation time changes with energy, and not on its length. The second set of values has scattering in proportion to the density of states, which in doped crystals missed measurements by more, nearly always falling short, and sometimes had the wrong sign.", "The highest power factor is sought among the dopings of 10¹⁷ to 10²¹ per cm³ that give the coefficient the carriers' own sign, and leave the Fermi level within 0.5 eV of the gap.", "Doping only moves the Fermi level in the static crystal's bands, which is crude at 10²¹ per cm³. Phonon drag and polarons are left out, and whether the crystal can be so doped or so heated isn't calculated.", "The remaining notes are on the crystal's structure and ground state.", "The gap in r²SCAN is typically 20 to 30% too narrow, by our tests."], "caution": "Some of these results are doubtful; see the notes after them.", "values": {"net_doping_per_cm3": [1e+18, 1e+19, 1e+20, 1e+21], "seebeck_coefficient_microvolt_per_K": {"300 K": [-404, -213, -68, null], "600 K": [-494, -298, -124, null], "900 K": [-547, -350, -166, null]}, "seebeck_coefficient_with_scattering_by_density_of_states_microvolt_per_K": {"300 K": [-355, -171, -46, null], "600 K": [-446, -253, -89, null], "900 K": [-499, -303, -125, null]}, "seebeck_coefficient_by_axis_microvolt_per_K": {"a": {"300 K": [-404, -213, -68, null], "600 K": [-494, -298, -124, null], "900 K": [-547, -350, -166, null]}, "c": {"300 K": [-404, -213, -69, null], "600 K": [-494, -298, -124, null], "900 K": [-547, -350, -166, null]}}, "conductivity_over_relaxation_time_1e18_per_ohm_m_s": {"300 K": [0.056, 0.56, 5.4, null], "600 K": [0.055, 0.55, 5.4, null], "900 K": [0.054, 0.54, 5.3, null]}, "conductivity_over_relaxation_time_by_axis_1e18_per_ohm_m_s": {"a": {"300 K": [0.055, 0.55, 5.4, null], "600 K": [0.054, 0.54, 5.3, null], "900 K": [0.053, 0.53, 5.2, null]}, "c": {"300 K": [0.057, 0.57, 5.5, null], "600 K": [0.056, 0.56, 5.5, null], "900 K": [0.055, 0.55, 5.4, null]}}, "fermi_level_above_the_conduction_band_bottom_eV": {"300 K": [-0.06, 0.01, 0.15, null], "600 K": [-0.17, -0.04, 0.14, null], "900 K": [-0.3, -0.12, 0.11, null]}, "conductivity_mass_in_electron_masses": {"300 K": [0.5, 0.51, 0.52, null], "600 K": [0.51, 0.52, 0.53, null], "900 K": [0.52, 0.52, 0.53, null]}, "seebeck_mass_in_electron_masses": {"300 K": [0.5, 0.5, 0.51, null], "600 K": [0.5, 0.5, 0.51, null], "900 K": [0.5, 0.51, 0.51, null]}, "highest_power_factor_over_relaxation_time_1e10_W_per_m_K2_s": {"300 K": 3.0, "600 K": 8.2, "900 K": 15}, "doping_at_that_power_factor_per_cm3": {"300 K": 3e+19, "600 K": 9e+19, "900 K": 2e+20}, "seebeck_coefficient_at_that_power_factor_microvolt_per_K": {"300 K": -130, "600 K": -131, "900 K": -134}, "gap_of_these_bands_eV": 6.6}, "structure": {"cell": {"a": 4.922, "c": 5.417}, "sites": [["Si", "3a", 0.4692, 0, "2/3"], ["O", "6c", 0.1446, 0.7313, 0.5485]], "relaxed_in": "r²SCAN", "starting_structure": "a measured one from the Crystallography Open Database"}, "ground_state": {"method": "r²SCAN", "program": "dft", "energy_above_hull_meV_per_atom": 0, "magnetic_order": "none"}, "notes_on_the_results": {"notes": ["The bands have a gap of 6.60 eV, against a gap of 6.60 eV without spin–orbit coupling.", "Within 0.3 eV of their bottom, the conduction bands have minima at Γ (one valley).", "A null Seebeck coefficient at one doping is where the Fermi level would lie over 0.5 eV beyond the gap, which wasn't calculated."]}, "run_times": {"this_property": ["r²SCAN+SOC single point with band energies, 2 runs (9 atoms, 5×5×5 k-mesh): 18 s (bands at 94 k-points) and 19 s (bands at 55 k-points) on 16 vCPUs (AMD EPYC).", "r²SCAN+SOC single point with band energies (9 atoms, 5×5×5 k-mesh, bands at 4 k-points): 37 s on 4 vCPUs (Intel Xeon).", "BoltzTraP2, band interpolation and Boltzmann transport (9 atoms, 14 bands, 113 irreducible k-points): 14 s on 4 vCPUs (AMD EPYC).", "BoltzTraP2, band interpolation and search for valleys (9 atoms, 14 bands, 113 irreducible k-points): 5 s on 4 vCPUs (AMD EPYC).", "Together these used 14 vCPU-minutes."]}}